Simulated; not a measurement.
{"material": "amorphous Co₅₅Nb₂₀Si₁₅Hf₁₀", "nominal_atomic_percent": {"Co": 55.0, "Hf": 10.0, "Nb": 20.0, "Si": 15.0}, "how_its_cells_were_made": "The learned potential PET-OMat-S 1.0 cooled 4 melts of about 100 atoms (starting temperature 2300 to 2600 K) at 25 to 28 K/ps, with its pressure corrected to DFT's, to 45% of their starting temperature, and then to 300 K in a few ps. VASP, in r²SCAN at one k-point, with collinear spin from a ferromagnetic start, then relaxed each glass's atoms and volume at 0 K. So fast a quench leaves more disorder than a real glass has, and the composition may really crystallise or unmix.", "cell": "Number 2 of 4. One cell's values scatter about the glass's.", "atoms_in_the_cell": {"Co": 56, "Hf": 10, "Nb": 20, "Si": 15}, "structure": {"method": "A learned potential's quench, relaxed in r²SCAN by VASP.", "cubic_cell_side_angstrom": 11.008, "positions_angstrom": {"Co": [[1.66, 1.07, 5.4], [10.26, 3.87, 7.04], [4.33, 1.13, 9.79], [5.94, 8.49, 8.44], [3.44, 1.17, 7.52], [5.38, 7.52, 2.32], [6.97, 3.83, 10.43], [9.47, 1.38, 1.21], [4.85, 3.23, 8.46], [6.39, 6.76, 6.62], [8.4, 6.17, 10.7], [1.9, 0.5, 9.58], [1.0, 7.55, 3.68], [5.91, 9.86, 2.08], [8.07, 11.0, 10.72], [2.07, 4.04, 0.42], [8.13, 4.36, 3.75], [9.55, 6.62, 3.64], [5.94, 2.47, 3.87], [7.83, 0.33, 6.68], [7.11, 4.04, 7.44], [5.59, 2.14, 6.38], [7.36, 8.96, 6.31], [4.1, 2.93, 2.34], [2.27, 0.5, 3.06], [6.04, 5.87, 0.59], [0.77, 0.41, 0.88], [3.35, 5.18, 9.19], [10.6, 4.71, 11.0], [10.74, 4.78, 4.86], [4.8, 8.83, 6.21], [4.71, 4.92, 6.98], [10.08, 3.07, 3.29], [7.89, 8.51, 3.01], [8.06, 10.74, 2.38], [4.16, 7.09, 7.82], [0.38, 2.35, 10.13], [5.7, 10.33, 10.11], [5.53, 10.82, 7.47], [2.18, 7.81, 1.44], [9.55, 9.85, 7.67], [3.82, 1.61, 4.74], [7.96, 1.95, 2.97], [10.1, 9.22, 3.23], [8.97, 2.36, 10.26], [4.06, 4.13, 4.43], [9.46, 8.86, 10.06], [2.43, 5.78, 6.94], [10.59, 6.69, 9.67], [1.09, 2.09, 7.76], [7.08, 6.51, 4.25], [10.24, 0.26, 5.79], [10.33, 0.14, 9.96], [1.16, 9.82, 4.71], [1.95, 7.26, 8.78], [10.9, 6.25, 7.04]], "Hf": [[1.1, 9.11, 10.45], [2.62, 3.41, 6.4], [7.12, 8.41, 0.13], [3.49, 9.02, 3.58], [6.1, 5.85, 9.07], [6.83, 1.69, 8.83], [6.32, 1.53, 0.93], [10.04, 8.33, 5.57], [3.29, 5.72, 2.24], [9.72, 1.56, 7.96]], "Nb": [[4.0, 7.44, 10.61], [4.43, 6.5, 4.99], [8.5, 7.44, 8.25], [8.22, 2.42, 5.44], [3.67, 10.04, 0.69], [9.01, 4.5, 8.98], [2.15, 8.04, 6.25], [8.63, 5.58, 5.99], [1.04, 10.52, 7.38], [2.8, 1.66, 0.74], [5.94, 4.68, 2.66], [0.92, 4.66, 8.76], [8.64, 3.95, 1.27], [5.98, 0.04, 4.83], [10.7, 0.7, 3.36], [4.6, 3.9, 10.95], [1.81, 3.13, 3.46], [10.24, 7.39, 1.21], [3.56, 9.63, 8.61], [0.41, 5.29, 2.4]], "Si": [[6.06, 8.48, 4.35], [10.97, 2.47, 5.46], [7.62, 10.02, 8.71], [2.69, 2.77, 9.29], [9.79, 10.03, 1.05], [0.25, 2.81, 1.34], [0.01, 8.21, 8.09], [7.84, 6.42, 2.04], [4.5, 0.63, 2.71], [1.9, 5.59, 4.7], [8.52, 10.47, 4.61], [1.52, 6.24, 10.94], [6.25, 4.42, 5.32], [1.14, 9.62, 2.26], [3.34, 10.53, 5.95]]}}, "density": {"method": "The volume that VASP's r²SCAN gave after the learned potential's quench.", "known_error": "Against 31 measured amorphous metals it was 3% high on average, and its root-mean-square error in a change was 9%.", "g_per_cm3": 9.17}}